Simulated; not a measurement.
{"formula": "Ba2CaPd3Sb4", "space_group": "P-4m2", "property": "band gap", "method": {"name": "HSE06, without phonons or spin–orbit coupling, but for the values that name the coupling", "program": "dft", "known_error": "In our tests HSE06 closed several narrow gaps, of up to 0.3 eV, and an optical one of 0.75 eV. A zero can also be false where the real crystal has a lower symmetry."}, "structure": {"cell": {"a": 4.758, "c": 11.652}, "sites": [["Ba", "2g", 0, 0.5, 0.2645], ["Ca", "1a", 0, 0, 0], ["Pd", "1b", 0.5, 0.5, 0], ["Pd", "2g", 0, 0.5, 0.6114], ["Sb", "1c", 0.5, 0.5, 0.5], ["Sb", "1d", 0, 0, 0.5], ["Sb", "2g", 0, 0.5, 0.8455]], "relaxed_in": "r²SCAN+rVV10", "starting_structure": "a calculated one from the Alexandria database"}, "values": {"band_gap_eV": 0.0, "band_gap_with_spin_orbit_eV": 0.0}, "ground_state": {"method": "r²SCAN+rVV10", "program": "dft", "energy_above_hull_meV_per_atom": 67, "band_gap_eV": 0.0, "band_gap_with_spin_orbit_eV": 0.0, "magnetic_order": "none"}, "notes_on_the_results": {"notes": ["When HSE06 is made self-consistent with spin–orbit coupling, there is still no gap."]}, "run_times": {"this_property": ["HSE06 single point with band energies (10 atoms, 64 k-points, bands at 3 k-points): 35 s on 16 vCPUs (AMD EPYC).", "r²SCAN+SOC single point with band energies (10 atoms, 100 k-points, with a search for the band edges over many further k-points): 21 s on 16 vCPUs (AMD EPYC).", "HSE06+SOC single point with band energies (10 atoms, 64 k-points, bands at 3 k-points): 3.5 min on 32 vCPUs (AMD EPYC).", "r²SCAN single point, 2 runs (10 atoms): 11 s (32 k-points) and 30 s (384 k-points) on 4 vCPUs (AMD EPYC).", "r²SCAN single point with band energies (10 atoms, 192 k-points, bands at 104 k-points): 12 s on 16 vCPUs (AMD EPYC).", "Together these used 2.2 vCPU-hours."]}}